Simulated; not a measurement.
{"formula": "Sc8P3S4", "space_group": "C2/m", "property": "orbital make-up of the electronic states", "method": {"name": "r²SCAN, with Löwdin's projections of the states", "program": "our DFT code", "known_error": "In our tests on 61 crystals, our DFT code and VASP agreed within 0.05 eV on a centre and 1 point on a share nine times in ten, but another choice of orbitals often changes a share by 10 to 60% of itself, and typically moves a centre by 0.1 eV, or by 0.3 for an early metal's d and 0.7 for a metal's p."}, "notes": ["Our DFT code projects the states on free atoms' orbitals, made orthogonal by Löwdin's method, and our own script averages over energy, so counts and shares are approximate.", "A shell's centre is the mean energy of the middle 80% of its filled states, over all its element's atoms, and its marks are the means around their 10% and 90% points. Its count includes its share of the bonds, so a formally empty shell has one too.", "Energies are from the Fermi level, and states are counted down to −17 eV. A shell may have gaps between its marks, so its centre is a mean and needn't be a level. Weight in a distant band can pull a mark far out, and the centre too.", "Densities of states are of both spins, and are converged to about 5%, except beside narrow peaks and in dips. Those at the Fermi level are averaged over about 0.1 eV, so beside a steep edge they take in its tail.", "The rest of the states lies in shells that aren't named, such as most elements' outer s, or in no orbital, as between the atoms. Most metals' empty p shells aren't projected on, so their neighbours' counts and shares take in part of that weight.", "The d shell of Sc is wide enough to take in part of the neighbours' states, so its weight in the filled states and at the Fermi level can be too high."], "structure": {"cell": {"a": 10.424, "b": 10.439, "c": 7.37, "beta": 134.87}, "sites": [["Sc", "4g", 0, 0.2464, 0], ["Sc", "4h", 0, 0.2528, 0.5], ["Sc", "4i", 0.2491, 0, 0.4965], ["Sc", "4i", 0.2511, 0, 0.0072], ["P", "2a", 0, 0, 0], ["P", "4f", 0.25, 0.25, 0.5], ["S", "2b", 0, 0.5, 0], ["S", "2d", 0, 0.5, 0.5], ["S", "4e", 0.25, 0.25, 0]], "relaxed_in": "r²SCAN", "starting_structure": "a calculated one from the Alexandria database"}, "values": {"filled_shells": {"Sc 3d": {"electrons_per_atom": 1.9, "centre_eV": -3.09, "lower_mark_eV": null, "upper_mark_eV": -0.3}, "P 3p": {"electrons_per_atom": 4.1, "centre_eV": -3.48, "lower_mark_eV": -5.3, "upper_mark_eV": -2.4}, "S 3p": {"electrons_per_atom": 4.8, "centre_eV": -5.39, "lower_mark_eV": -6.5, "upper_mark_eV": -4.0}}, "states_at_the_fermi_level_per_eV_per_atom": 0.41, "mean_states_per_eV_per_atom_in_ranges_from_the_fermi_level": {"−1.5 to 0 eV": 0.31, "−0.3 to 0 eV": 0.42, "0 to 0.3 eV": 0.33, "0 to 1.5 eV": 0.69}, "shares_at_the_fermi_level_percent": {"Sc 3d": 85, "P 3p": 4, "S 3p": 3, "the rest": 8}, "states_at_the_fermi_level_per_eV_per_atom_of_its_element": {"Sc 3d": 0.66, "P 3p": 0.076, "S 3p": 0.05}}, "ground_state": {"method": "r²SCAN", "program": "our DFT code", "energy_above_hull_meV_per_atom": 16, "magnetic_order": "none"}, "notes_on_the_results": {"notes": ["Part of Sc 3d lies far down, among the s bands, which pull its lower mark down to −8.5 eV, so that isn't given as a value.", "Within 1.5 eV of the Fermi level the density of states, per eV and atom and averaged over about 0.1 eV, is highest (1.10) at the upper end of that range. Within 1.5 eV of the Fermi level it is lowest (0.017) at the lower end of that range."]}, "run_times": {"this_property": ["Our DFT code, r²SCAN single point with density of states (15 atoms, 252 k-points, 1,573-point k-mesh for the density of states): 58 s on 16 vCPUs (AMD EPYC)."]}}